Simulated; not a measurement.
{"formula": "HgB4O6F2", "space_group": "P-1", "property": "electric field gradients and quadrupole couplings", "method": {"name": "r²SCAN", "program": "dft", "known_error": "These runs use's own PAW data, which differ from the ground state's."}, "notes": ["The gradients are for atoms at rest. Vzz is the tensor's principal value of largest size. A coupling is the size of eQVzz/h, for the isotope's tabulated quadrupole moment Q (Stone, IAEA, INDC(NDS)-0833, 2021). A site's number counts its element's sites in the structure's order.", "Spin–orbit coupling is left out, which can move the gradients at and beside Hg. In our tests it moved some heavy elements' by next to nothing, and Bi's in Bi₂Se₃ by over half.", "We haven't compared a gradient at Hg with measurement, so the known error doesn't cover it.", "The remaining notes are on the crystal's structure and ground state.", "The gap in r²SCAN is typically 20 to 30% too narrow, by our tests."], "caution": "Some of these results are doubtful; see the notes after them.", "structure": {"cell": {"a": 5.995, "b": 6.402, "c": 9.527, "alpha": 106.33, "beta": 97.66, "gamma": 116.88}, "sites": [["Hg", "2i", 0.1202, 0.4554, 0.2606], ["B", "2i", 0.0493, 0.2191, 0.8445], ["B", "2i", 0.2808, 0.0308, 0.7139], ["B", "2i", 0.3034, 0.3909, 0.6587], ["B", "2i", 0.4336, 0.1369, 0.2575], ["O", "2i", 0.1283, 0.0332, 0.8061], ["O", "2i", 0.1245, 0.3809, 0.7519], ["O", "2i", 0.2285, 0.8995, 0.1835], ["O", "2i", 0.3265, 0.8324, 0.6851], ["O", "2i", 0.3789, 0.2042, 0.6501], ["O", "2i", 0.4383, 0.3613, 0.2764], ["F", "2i", 0.1785, 0.3841, 1.001], ["F", "2i", 0.1771, 0.3508, 0.51]], "relaxed_in": "r²SCAN", "starting_structure": "a guess, made by putting other elements into another crystal's structure, and relaxing or resizing it with learned potentials"}, "values": {"sites": {"Hg": {"Vzz_1e21_V_per_m2": -34.9, "asymmetry": 0.42, "Vzz_axis": "towards a neighbouring O", "isotope": "201Hg", "quadrupole_coupling_size_MHz": 327, "highest_NQR_line_MHz": 168}, "B1": {"Vzz_1e21_V_per_m2": 0.38, "asymmetry": 0.9, "isotope": "11B", "quadrupole_coupling_size_MHz": 0.374, "highest_NQR_line_MHz": 0.211}, "B2": {"Vzz_1e21_V_per_m2": 2.76, "asymmetry": 0.06, "isotope": "11B", "quadrupole_coupling_size_MHz": 2.71, "highest_NQR_line_MHz": 1.36}, "B3": {"Vzz_1e21_V_per_m2": -0.27, "asymmetry": 0.99, "isotope": "11B", "quadrupole_coupling_size_MHz": 0.269, "highest_NQR_line_MHz": 0.155}, "B4": {"Vzz_1e21_V_per_m2": 2.49, "asymmetry": 0.21, "isotope": "11B", "quadrupole_coupling_size_MHz": 2.44, "highest_NQR_line_MHz": 1.23}, "O1": {"Vzz_1e21_V_per_m2": 7.33, "asymmetry": 0.39, "isotope": "17O", "quadrupole_coupling_size_MHz": 4.54, "highest_NQR_line_MHz": 1.32}, "O2": {"Vzz_1e21_V_per_m2": -13.3, "asymmetry": 0.13, "isotope": "17O", "quadrupole_coupling_size_MHz": 8.23, "highest_NQR_line_MHz": 2.46}, "O3": {"Vzz_1e21_V_per_m2": 9.45, "asymmetry": 0.38, "isotope": "17O", "quadrupole_coupling_size_MHz": 5.85, "highest_NQR_line_MHz": 1.71}, "O4": {"Vzz_1e21_V_per_m2": 8.55, "asymmetry": 0.33, "isotope": "17O", "quadrupole_coupling_size_MHz": 5.29, "highest_NQR_line_MHz": 1.56}, "O5": {"Vzz_1e21_V_per_m2": 7.62, "asymmetry": 0.5, "isotope": "17O", "quadrupole_coupling_size_MHz": 4.71, "highest_NQR_line_MHz": 1.35}, "O6": {"Vzz_1e21_V_per_m2": -9.09, "asymmetry": 0.42, "isotope": "17O", "quadrupole_coupling_size_MHz": 5.63, "highest_NQR_line_MHz": 1.64}, "F1": {"Vzz_1e21_V_per_m2": 15.4, "asymmetry": 0.13}, "F2": {"Vzz_1e21_V_per_m2": 15.6, "asymmetry": 0.09}}}, "ground_state": {"method": "r²SCAN", "program": "dft", "energy_above_hull_meV_per_atom": 0, "magnetic_order": "none"}, "notes_on_the_results": {"notes": ["Where the asymmetry is near 1, Vzz's sign and axis say little.", "The remaining notes are on the crystal's structure and ground state.", "The crystal's relaxation moved far from the starting structure."]}, "run_times": {"this_property": ["r²SCAN single point with electric field gradients (26 atoms, 144 k-points): 94 s on 4 vCPUs (Intel Xeon)."]}}